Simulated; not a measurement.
{"formula": "EuCo2Si2", "space_group": "I4/mmm", "property": "magnetic ground state among collinear orders", "method": {"name": "r²SCAN", "program": "dft", "known_error": "On compounds whose moments are Eu's in our tests, it told rightly whether a magnet has a net moment or is an antiferromagnet in 40 of 65, gave a net moment to 25 of the 51 antiferromagnets, and gave moments to all 6 that have no magnetic order. Its competing phases and elements may have used one too. Put on one zero, their energies agreed within 0.13 meV per atom in nine of ten, but about one magnetic run in fifty ended in another state."}, "notes": ["The moments are spins alone, and a site's is that within a sphere whose radius is about 0.4 of its atom's shortest bond.", "The polarisation is averaged over about 0.1 eV.", "Eu's filled 4f levels lie too high, and can add states of one spin at the Fermi level, so the polarisation may be far too large.", "r²SCAN puts Eu's filled 4f levels too high, which narrows the gap of a compound of divalent Eu or closes it, and its volume can be 5% too small. It also binds trivalent Eu too weakly, by about 0.6 eV for each Eu atom beyond its usual error, in our test against measurement.", "r²SCAN can choose the wrong magnetic order in a metal."], "caution": "Some of these results are doubtful; see the notes after them.", "structure": {"cell": {"a": 3.89, "c": 10.087}, "sites": [["Eu", "2a", 0, 0, 0], ["Co", "4d", 0, 0.5, 0.25], ["Si", "4e", 0, 0, 0.3636]], "relaxed_in": "r²SCAN", "starting_structure": "a calculated one from the Materials Project"}, "values": {"magnetic_order": "ferromagnetic", "kind_of_order_is_decided_in_this_method": false, "net_moment_μB_per_formula_unit": 6.89, "magnetisation_T": 1.05, "site_moments_μB": {"Eu": 6.65}, "spin_polarisation_at_fermi_level_percent": 47, "list_of_orders": [{"order": "parallel spins", "energy_meV_per_magnetic_atom": 0}, {"order": "spins opposed in none of the Eu–Eu pairs at 3.89 Å and all at 5.74 Å", "energy_meV_per_magnetic_atom": 2.2}, {"order": "spins opposed in all of the Eu–Eu pairs at 3.89 Å and half at 5.74 Å", "energy_meV_per_magnetic_atom": 2.9}, {"order": "spins opposed in 1/4 of the Eu–Eu pairs at 3.89 Å and 1/4 at 5.74 Å", "energy_meV_per_magnetic_atom": 10.5}]}, "ground_state": {"method": "r²SCAN", "program": "dft", "energy_above_hull_meV_per_atom": 0}, "notes_on_the_results": {"notes": ["By their coarse meshes of k-points, the list's energies can be several meV off.", "The magnetic order is undecided, since the lowest states are too close to rank with confidence. One of them has opposed spins and no net moment, and the values are for another.", "This is the lowest state found from five collinear starts. The list's distances and energies, per Eu, are from rougher runs with fewer k-points, on the structure relaxed from parallel spins. With the full k-points, and relaxed only where that promised a gain, the best other state lies 1.8 meV per Eu higher. The list leaves out further states, from +17.9 up."]}}